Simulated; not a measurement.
{"series": "Al(C2H5)2(acac)* (acac is acetylacetonate, C5H7O2), on the clean faces of conductors", "what_changes": "the face", "about": "These values are gathered from the members' own records, and the series may have further members that aren't given here. A pair of members is compared in the methods that have both. The methods disagree on it if two put it in opposite orders, each by more than any stated margin, and it's otherwise too close to tell if one is within that margin. Signs are counted likewise. A percentage is null where the mean size is within the margin. Agreement between methods doesn't show that they're right.", "quantities": [{"quantity": "the energy of Al(C2H5)2(acac)(g) → Al(C2H5)2(acac)*, in eV", "methods_and_checks": ["Plane-wave PAW DFT. rev-vdW-DF2 made the structures and vibrations, from starts that learned potentials proposed, and r²SCAN+rVV10, optB88-vdW and RPBE are single points on those structures. optB88-vdW is close kin to rev-vdW-DF2, so their agreement shows little, and RPBE has no dispersion, so it binds large fragments too weakly. A star marks what is adsorbed. Each fragment is alone in its cell on a clean face, where a film that grows is crowded and rough. Energies are electronic, with no zero-point energy unless they say so. Against 9 binding energies of H, O and small molecules on Ru, Rh and Ir, derived from measurements, the mean absolute error was 0.33 eV (29% of the mean size) in rev-vdW-DF2, 0.49 (43%) in r²SCAN+rVV10, 0.33 (29%) in optB88-vdW and 0.29 (25%) in RPBE. In rev-vdW-DF2, all of them were too strong. RPBE's error is mostly that of NH₃ and two alkanes, which it binds too weakly or not at all. In rev-vdW-DF2, 7 differences between them of over 0.2 eV (0.61 on average) were 25% off, and 100% had the right sign. So rev-vdW-DF2 missed our pass mark (0.2 eV and 25%, with differences under 50% off and 85% right in sign). Trends between faces are barely tested. No measured case had a halogen, a precursor or a large ligand, or was on Mo or a compound. In all 26 whole reactions that were checked against tabulated enthalpies (of metal halides, carbonyls and RuO₄), all four methods put the way from the gaseous precursor to the film too far uphill, by a mean 1.6 to 1.9 eV a molecule (47% to 57% of the mean size). Their spread doesn't show this error, and how it's shared among the steps is unknown."], "members": [{"member": "Al₃Sc(111)", "rev-vdW-DF2": -1.48, "r²SCAN+rVV10": -1.57, "optB88-vdW": -1.55, "RPBE": 0.81}, {"member": "CoAl(110)", "note": "It had the program's warning on its electronic state: unconfirmed nonmagnetic state.", "rev-vdW-DF2": -2.03, "r²SCAN+rVV10": -2.47, "optB88-vdW": -1.88, "RPBE": 0.7}, {"member": "IrAl(110)", "rev-vdW-DF2": -2.15, "r²SCAN+rVV10": -2.64, "optB88-vdW": -1.95, "RPBE": 0.49}, {"member": "NiAl(100)", "rev-vdW-DF2": -3.22, "r²SCAN+rVV10": -3.56, "optB88-vdW": -3.36, "RPBE": -1.12}, {"member": "NiAl(110)", "rev-vdW-DF2": -1.07, "r²SCAN+rVV10": -1.34, "optB88-vdW": -1.14, "RPBE": 1.31}, {"member": "Ni₂Al₃(10-11)", "rev-vdW-DF2": -2.77, "r²SCAN+rVV10": -2.98, "optB88-vdW": -2.92, "RPBE": -0.8}, {"member": "RhAl(110)", "rev-vdW-DF2": -1.66, "r²SCAN+rVV10": -1.99, "optB88-vdW": -1.69, "RPBE": 0.82}, {"member": "RuAl(100)", "rev-vdW-DF2": -2.72, "r²SCAN+rVV10": -2.73, "optB88-vdW": -2.9, "RPBE": -0.76}, {"member": "RuAl(110)", "rev-vdW-DF2": -2.54, "r²SCAN+rVV10": -2.81, "optB88-vdW": -2.41, "RPBE": 0.17}, {"member": "η₂-CuAl(001)", "rev-vdW-DF2": -2.28, "r²SCAN+rVV10": -2.44, "optB88-vdW": -2.52, "RPBE": -0.29}, {"member": "θ-CuAl₂(001)", "rev-vdW-DF2": -2.01, "r²SCAN+rVV10": -2.04, "optB88-vdW": -2.22, "RPBE": -0.19}, {"member": "θ-CuAl₂(101)", "rev-vdW-DF2": -1.23, "r²SCAN+rVV10": -1.38, "optB88-vdW": -1.39, "RPBE": 0.7}], "agreement": {"margin": 0.05, "all methods but RPBE": {"on_each_member's_sign": {"agree": 12, "disagree": 0}, "on_each_pair's_order": {"agree": 57, "disagree": 5, "too_close_to_tell": 4}}, "all methods": {"on_each_member's_sign": {"agree": 5, "disagree": 7}, "on_each_pair's_order": {"agree": 52, "disagree": 8, "too_close_to_tell": 6}}, "r²SCAN+rVV10 against rev-vdW-DF2": {"on_each_member's_sign": {"agree": 12, "disagree": 0}, "on_each_pair's_order": {"agree": 59, "disagree": 2, "too_close_to_tell": 5}, "mean_difference": -0.233, "mean_absolute_difference_as_percent_of_the_mean_size": 11.1, "mean_absolute_difference_in_changes_between_members_as_percent_of_their_mean_size": 23.3}, "optB88-vdW against rev-vdW-DF2": {"on_each_member's_sign": {"agree": 12, "disagree": 0}, "on_each_pair's_order": {"agree": 62, "disagree": 2, "too_close_to_tell": 2}, "mean_difference": -0.0642, "mean_absolute_difference_as_percent_of_the_mean_size": 6.9, "mean_absolute_difference_in_changes_between_members_as_percent_of_their_mean_size": 21.8}, "RPBE against rev-vdW-DF2": {"on_each_member's_sign": {"agree": 5, "disagree": 7}, "on_each_pair's_order": {"agree": 57, "disagree": 5, "too_close_to_tell": 4}, "mean_difference": 2.25, "mean_absolute_difference_as_percent_of_the_mean_size": 107.3, "mean_absolute_difference_in_changes_between_members_as_percent_of_their_mean_size": 49.9}}}]}